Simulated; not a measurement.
{"formula": "CsTlHg2Se4", "space_group": "I222", "property": "electric field gradients and quadrupole couplings", "method": {"name": "r²SCAN+rVV10", "program": "dft", "known_error": "These runs use's own PAW data, which differ from the ground state's."}, "notes": ["The gradients are for atoms at rest. Vzz is the tensor's principal value of largest size. A coupling is the size of eQVzz/h, for the isotope's tabulated quadrupole moment Q (Stone, IAEA, INDC(NDS)-0833, 2021).", "Spin–orbit coupling is left out, which can move the gradients at and beside Tl and Hg. In our tests it moved some heavy elements' by next to nothing, and Bi's in Bi₂Se₃ by over half.", "We haven't compared a gradient at Tl and Hg with measurement, so the known error doesn't cover it.", "The remaining notes are on the crystal's structure and ground state.", "The gap in r²SCAN+rVV10 is typically 20 to 30% too narrow, by our tests."], "caution": "Some of these results are doubtful; see the notes after them.", "structure": {"cell": {"a": 6.952, "b": 8.431, "c": 9.127}, "sites": [["Cs", "2a", 0, 0, 0], ["Tl", "2c", 0, 0, 0.5], ["Hg", "4j", 0, 0.5, 0.1773], ["Se", "8k", 0.2218, 0.1822, 0.329]], "relaxed_in": "r²SCAN+rVV10", "starting_structure": "a calculated one from the Alexandria database"}, "values": {"sites": {"Cs": {"Vzz_1e21_V_per_m2": 4.53, "asymmetry": 0.21, "isotope": "133Cs", "quadrupole_coupling_size_MHz": 0.376, "highest_NQR_line_MHz": 0.08}, "Tl": {"Vzz_1e21_V_per_m2": -2.63, "asymmetry": 0.87}, "Hg": {"Vzz_1e21_V_per_m2": -65.5, "asymmetry": 0.03, "Vzz_axis": "towards a neighbouring Se", "isotope": "201Hg", "quadrupole_coupling_size_MHz": 613, "highest_NQR_line_MHz": 306}, "Se": {"Vzz_1e21_V_per_m2": -36.4, "asymmetry": 0.43}}}, "ground_state": {"method": "r²SCAN+rVV10", "program": "dft", "energy_above_hull_meV_per_atom": 15, "magnetic_order": "none"}, "notes_on_the_results": {"notes": ["Among the atoms of Hg, Vzz lies along 2 different directions.", "Where the asymmetry is near 1, Vzz's sign and axis say little."]}, "run_times": {"this_property": ["r²SCAN+rVV10 single point with electric field gradients (8 atoms, 144 k-points): 20 s on 4 vCPUs (Intel Xeon)."]}}